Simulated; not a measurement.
{"formula": "Y2RhIrSi4", "space_group": "Amm2", "property": "Bader charges", "method": {"name": "r²SCAN, with Bader's analysis of the density", "program": "our DFT code", "known_error": "In our tests on over 100 crystals, our DFT code's and VASP's mean charges of an element differed by 0.01 e in the median, and by about 0.3 e at most, in perchlorates, where our DFT code's match a calculation with all the electrons."}, "notes": ["Sites are numbered by element in the order of the structure's list, and are given only where an element's atoms differ by 0.05 e or more.", "A Bader charge is not an oxidation state: in a salt it's usually smaller, and in an alloy it also counts how the atoms share the space.", "Our own script averages the atoms' charges, and gives any maximum of the density on a bond between two like atoms of a non-metal or metalloid to those atoms.", "Electrons between the atoms, as in an electride, count as an atom's unless the density has a maximum there.", "The values leave out spin–orbit coupling."], "values": {"mean_charges_e": {"Y": 1.75, "Rh": -1.73, "Ir": -2.59, "Si": 0.2}, "charges_of_unlike_sites_e": {"Si1": 0.88, "Si2": -0.6, "Si3": -0.35, "Si4": 0.88}, "mean_basin_volumes_Å3": {"Y": 15.2, "Rh": 21.7, "Ir": 25.9, "Si": 16.1}}, "structure": {"cell": {"a": 4.145, "b": 4.119, "c": 16.663}, "sites": [["Y", "2a", 0, 0, 0], ["Y", "2b", 0.5, 0, 0.2102], ["Rh", "2a", 0, 0, 0.7816], ["Ir", "2b", 0.5, 0, 0.428], ["Si", "2a", 0, 0, 0.3553], ["Si", "2a", 0, 0, 0.6422], ["Si", "2b", 0.5, 0, 0.5674], ["Si", "2b", 0.5, 0, 0.8536]], "relaxed_in": "r²SCAN", "starting_structure": "a calculated one from the Open Quantum Materials Database"}, "ground_state": {"method": "r²SCAN", "program": "our DFT code", "energy_above_hull_meV_per_atom": 31, "magnetic_order": "none"}, "run_times": {"this_property": ["Our DFT code, r²SCAN single point with Bader charges (8 atoms, 576 k-points): 30 s on 4 vCPUs (AMD EPYC)."]}}